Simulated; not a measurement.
{"formula": "K2USb2S6", "space_group": "C2/m", "property": "Bader charges", "method": {"name": "r²SCAN+rVV10, with Bader's analysis of the density", "program": "our DFT code", "known_error": "In our tests on over 100 crystals, our DFT code's and VASP's mean charges of an element differed by 0.01 e in the median, and by about 0.3 e at most, in perchlorates, where our DFT code's match a calculation with all the electrons."}, "notes": ["A Bader charge is not an oxidation state: in a salt it's usually smaller, and in an alloy it also counts how the atoms share the space.", "Our own script averages the atoms' charges, and gives any maximum of the density on a bond between two like atoms of a non-metal or metalloid to those atoms.", "The values leave out spin–orbit coupling.", "The remaining notes are on the crystal's structure and ground state.", "A partly filled 5f shell has several states in r²SCAN, and a calculation can end in one that is up to 0.1 eV per atom above the lowest, with another gap and another ranking of the magnetic orders.", "The ground state's moments on uranium are the spins alone, without the orbital moments that spin–orbit coupling brings. The real moments on uranium, and their order, may be quite different, or they may vanish.", "r²SCAN puts the filled 5f levels of uranium too high and the empty ones too low, so the real gap may be much wider than r²SCAN's.", "With spin–orbit coupling a gap in r²SCAN+rVV10 is usually too narrow, so it needn't be nearer the real one than the gap without.", "r²SCAN+rVV10 can choose the wrong magnetic order, or give one to a crystal that really has none."], "structure": {"cell": {"a": 6.945, "b": 12.086, "c": 7.749, "beta": 107.96}, "sites": [["K", "4g", 0, 0.1691, 0], ["U", "2c", 0, 0, 0.5], ["Sb", "4h", 0, 0.3305, 0.5], ["S", "4i", 0.2527, 0, 0.2993], ["S", "8j", 0.2304, 0.1675, 0.6992]], "relaxed_in": "r²SCAN+rVV10", "starting_structure": "a calculated one from the Alexandria database"}, "values": {"mean_charges_e": {"K": 0.82, "U": 2.1, "Sb": 1.3, "S": -1.06}, "mean_basin_volumes_Å3": {"K": 21.9, "U": 19.9, "Sb": 20.4, "S": 32.5}}, "ground_state": {"method": "r²SCAN+rVV10", "program": "our DFT code", "energy_above_hull_meV_per_atom": 41, "magnetic_order": "antiferromagnetic"}, "notes_on_the_results": {"notes": ["The basins leave out 3% of the cell, where the density is under 0.001 electrons per bohr³."]}, "run_times": {"this_property": ["Our DFT code, r²SCAN+rVV10 single point with Bader charges (22 atoms, 80 k-points, spin-polarised): 1.9 min on 16 vCPUs (Intel Xeon)."]}}